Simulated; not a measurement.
{"molecule": "AgCl(C2H4)", "what": "How chloro(ethylene)silver ionises, takes up an electron and breaks into ions, in the gas", "formula": "C2H4AgCl", "ligands": {"C2H4": "ethylene"}, "about": "Each species is calculated as one molecule in vacuum, in its lowest form found. Molecules are chosen to fill series, and some have never been made.", "series": ["The ions of MCl(C2H4), in the gas", "The ions of AgClL (L neutral), in the gas", "Ions by the loss of Cl from MCl(C2H4), in the gas", "Ions by the loss of Cl from AgClL (L neutral), in the gas", "Ions by the loss of C2H4 from MCl(C2H4), in the gas", "Ions by the loss of L from AgClL (L neutral), in the gas"], "method": {"program": "PySCF 2.15.1, with density fitting. Our own code converges most of its orbitals, by direct minimisation, moves the atoms, and does some of its sums in a faster order.", "structures": "Relaxed in ωB97X-D3(BJ) and def2-TZVP (def2-SVP on C and H past 12 atoms), with core potentials beyond Kr, and with diffuse s and p functions for an anion. Differences of its forces gave the harmonic vibrations. Hirshfeld's charges and spins rest on spherical, spin-restricted Hartree–Fock atoms in their ground configurations, with fractional fillings.", "search": "A neutral's shapes, conformers and spins were searched with the learned potential OrbMol-v2, and then with DFT. Each ion was relaxed in its likely spins, first in def2-SVP, from the neutral's structure, from forms that the potential proposed and, with up to 8 atoms, from stretched and bent ones. It's the lowest form that any start reached, even if its bonds changed. Other isomers weren't searched for, and may lie lower. For AgCl(C2H4)⁻, a low form with other bonds that the search had passed over was then tried in ωB97M-V. Whatever its spin, such a further form is given only if, with the shared terms, it's over 0.05 eV below the first in ωB97M-V, and below it in another functional too.", "energies": "Differences of single points on those structures, with all electrons and scalar relativity (X2C), in x2c-TZVPPall with diffuse s, p and d functions (on H, x2c-TZVPall with a diffuse s). Each electronic state is the lowest found in ωB97X-D3(BJ), and the other methods start from it. Open shells are unrestricted, and so is a singlet where that was found to lower it. The main method is ωB97M-V, whose VV10 term is added after convergence, and B2GP-PLYP is a double hybrid. Each species has the spin that is lowest in ωB97M-V, unless all three other functionals put another lower. PBE0, and r²SCAN more so, tend to spread a hole or an extra electron too widely, which makes such ions too stable. An anion counts only if it holds its electron, in ωB97M-V and at its own structure, since the energy of one that doesn't depends on the basis.", "CCSD(T)": "On BHandHLYP's determinant of the same state, in x2c-QZVPPall with diffuse s to f functions (on H, x2c-TZVPPall with diffuse s and p). The empty orbitals are cut to the natural ones with fillings over about 10⁻⁴, and MP2 adds the rest. The valence is correlated, with the outer core of groups 1 to 12 and the filled d shell of groups 13 and 14. It isn't extrapolated to a complete basis.", "shared_terms": "Every method's value includes the same spin–orbit shift, from two-component X2C with Boettger's screening, in a split-valence basis, with 30% exact and 70% non-collinear Slater exchange, whose spin part is scaled where a transition metal's spin would otherwise change. In tests that scaling itself lowered a state by up to 0.14 eV (2% of an ionisation energy), and which states had it isn't recorded. The shift can also miss much of a degenerate level's lowering, which matters most in small radicals of heavy metals. Adiabatic values and thresholds are for 0 K, with the same unscaled zero-point energies. Vertical ones have none. An affinity is positive where the anion lies below the neutral.", "neutrals_whose_search_was_refined_in_PBE0-D3(BJ)_in_dft": ["AgCl(C2H4)", "AgCl", "C2H4"]}, "checks_against_measurements": ["On 24 measured vertical ionisation energies of transition metals' compounds (d⁰ and d¹⁰ halides and oxides, metallocenes and two carbonyls), ωB97M-V is off by a mean of 0.22 eV (2.3%), which passes the limit of 5% that was set beforehand, as do its trends. It had no case like this one, so this counts as unchecked.", "On 23 measured adiabatic ionisation energies of transition metals' compounds (small oxides, carbonyls, Cp compounds and three monofluorides), ωB97M-V is off by a mean of 0.22 eV (2.9%), which passes the limit of 5% that was set beforehand, as do its trends. It had no case like this one, so this counts as unchecked.", "On 36 measured adiabatic electron affinities of transition metals' compounds (mostly oxides and carbonyls, with only two halides), ωB97M-V is off by a mean of 0.20 eV (9.8%), which passes the limit of 12% that was set beforehand, as do its trends. It had no case like this one, so this counts as unchecked.", "On 14 measured vertical detachment energies (two thirds of them of metal halides' closed-shell anions), ωB97M-V is off by a mean of 0.13 eV (2.7%), but that is too few to judge. It gave no value for 1 more. Its mean signed error is -2.0%, and its largest is 0.22 eV. Its differences between related molecules are 17% off, and 5 of the 5 that are clearly not zero have the right sign. The other methods' mean errors are PBE0-D3(BJ) 11.1% on 14, r²SCAN-D4 15.0% on 14, B2GP-PLYP-D3(BJ) 5.4% on 14, CCSD(T) 1.2% on 14.", "On 16 measured thresholds of dissociative ionisation (of halomethanes, three hydrides and three carbonyls), ωB97M-V is off by a mean of 0.25 eV (2.1%), which passes the limit of 3% that was set beforehand, as do its trends. It had no case like this one, so this counts as unchecked.", "Vertical affinities and the other thresholds have no check of their own."], "check_of_the_search": "120 of these molecules, of up to 25 atoms, were drawn at random and calculated again from other starts, with twice the search. Of 63 main-group ones, 59 kept their ionisation energies and adiabatic affinity within 0.05 eV (about 0.5% of an ionisation energy), and in 1 a value changed by over 0.2 eV or only one search found the ion. Of 57 with a transition metal, 54 kept their ionisation energies and adiabatic affinity within 0.05 eV (about 0.5% of an ionisation energy), and in none a value changed by over 0.2 eV or only one search found the ion.", "check_in_a_second_code": "Psi4 1.11 repeated ωB97M-V's single points for 56 small molecules drawn at random, from its own first guess and with no search for the electronic state. Of 99 adiabatic ionisation energies and affinities, 88 agree within 0.02 eV (about 0.2% of an ionisation energy, or 1% of an affinity), and 9 differ by over 0.1 eV. In 8 of those Psi4's total energies are the higher, as they would be if it stopped in a higher state. The median difference is 0.3 meV. ", "ionisation": {"vertical_ionisation_energy": {"eV": {"ωB97M-V": 9.5, "PBE0-D3(BJ)": 9.44, "r²SCAN-D4": 9.45, "B2GP-PLYP-D3(BJ)": 9.48, "CCSD(T)": 9.54}, "agreement": "They agree on its sign, and span 0.10 eV (1% of ωB97M-V's).", "of_which_eV": {"spin–orbit": -0.04}}, "adiabatic_ionisation_energy": {"eV": {"ωB97M-V": 9.41, "PBE0-D3(BJ)": 9.4, "r²SCAN-D4": 9.45, "B2GP-PLYP-D3(BJ)": 9.41, "CCSD(T)": 9.48}, "agreement": "They agree on its sign, and span 0.08 eV (1% of ωB97M-V's).", "of_which_eV": {"zero-point": -0.02, "spin–orbit": -0.05}}, "the_ion's_relaxation_from_the_neutral's_structure_in_ωB97M-V_eV": -0.07, "the_orbital_that_is_emptied_in_ωB97M-V": {"percent_on": {"Cl 3p": 91, "Ag 4d": 8}, "rms_radius_Å": 1.4, "without_that_electron_it_is_a": "doublet"}}, "attachment": {"vertical_electron_affinity": {"eV": {"ωB97M-V": 0.11, "PBE0-D3(BJ)": 0.19, "r²SCAN-D4": 0.22, "B2GP-PLYP-D3(BJ)": 0.08, "CCSD(T)": 0.08}, "agreement": "They agree on its sign, and span 0.14 eV (127% of ωB97M-V's).", "of_which_eV": {"spin–orbit": 0.0}}, "adiabatic_electron_affinity": {"eV": {"ωB97M-V": 0.65, "PBE0-D3(BJ)": 0.78, "r²SCAN-D4": 0.84, "B2GP-PLYP-D3(BJ)": 0.67, "CCSD(T)": 0.66}, "agreement": "They agree on its sign, and span 0.19 eV (29% of ωB97M-V's).", "of_which_eV": {"zero-point": 0.11, "spin–orbit": 0.0}}, "anion's_vertical_detachment_energy": {"eV": {"ωB97M-V": 1.51, "PBE0-D3(BJ)": 1.61, "r²SCAN-D4": 1.66, "B2GP-PLYP-D3(BJ)": 1.5, "CCSD(T)": 1.49}, "agreement": "They agree on its sign, and span 0.17 eV (11% of ωB97M-V's).", "of_which_eV": {"spin–orbit": 0.0}}, "the_ion's_relaxation_from_the_neutral's_structure_in_ωB97M-V_eV": -0.43, "the_extra_electron's_orbital_in_the_relaxed_anion_in_ωB97M-V": {"percent_on": {"C 2p": 77, "Ag 5s": 14, "beyond the free atoms' filled and partly filled shells": 4}, "rms_radius_Å": 2.0, "without_that_electron_it_is_a": "singlet"}}, "breaking": {"a_threshold_is": "The least energy that an electron has to bring, for two parts at rest in their lowest forms. An ion can appear later than that, since no barrier or rate of breaking is calculated, and attachment happens only at the molecule's resonances, which aren't calculated either. A negative threshold means that the step gives out energy. To break a bond into neutrals or an ion pair, an electron usually has to excite the molecule first, which can take several eV more than the energy given. Only the breaks that are listed were calculated, and another, such as one within a ligand or the loss of H2 or HX, may need less.", "breaks": [{"parts": [{"species": "Ag(C2H4)", "name": "(ethylene)silver", "spins": {"Ag(C2H4)": "doublet", "Ag(C2H4)⁺": "singlet", "Ag(C2H4)⁻": "singlet"}, "in_ωB97M-V_eV": {"adiabatic ionisation energy": 5.86, "adiabatic electron affinity, to Ag(C2H4)⁻ (as loosely held pieces)": 1.11}, "notes": ["Ag(C2H4)⁻ has 2 stretched or broken Ag–C bonds (4.12, 4.13 Å). Without the long bonds, its pieces are Ag (Hirshfeld charge -0.87) and C2H4 (Hirshfeld charge -0.13).", "In the search's def2-SVP, the lowest form with the neutral's bonds is a triplet 1.2 eV higher, which may not be a minimum."]}, {"species": "Cl", "name": "chlorine atom", "spins": {"Cl": "doublet", "Cl⁺": "triplet", "Cl⁻": "singlet"}, "in_ωB97M-V_eV": {"adiabatic ionisation energy": 12.99, "adiabatic electron affinity": 3.59}}], "thresholds": [{"bond dissociation energy at 0 K": "AgCl(C2H4) → Ag(C2H4) + Cl", "eV": {"ωB97M-V": 4.3, "PBE0-D3(BJ)": 4.17, "r²SCAN-D4": 4.34, "B2GP-PLYP-D3(BJ)": 4.16, "CCSD(T)": 4.21}, "agreement": "They agree on its sign, and span 0.18 eV (4% of ωB97M-V's).", "of_which_eV": {"zero-point": -0.07, "spin–orbit": -0.03}}, {"dissociative ionisation": "e⁻ + AgCl(C2H4) → Ag(C2H4)⁺ + Cl + 2 e⁻", "eV": {"ωB97M-V": 10.16, "PBE0-D3(BJ)": 10.25, "r²SCAN-D4": 10.51, "B2GP-PLYP-D3(BJ)": 10.21, "CCSD(T)": 10.28}, "agreement": "They agree on its sign, and span 0.35 eV (3% of ωB97M-V's).", "of_which_eV": {"zero-point": -0.04, "spin–orbit": -0.03}, "dissociation_energy_of_AgCl(C2H4)⁺_into_these_in_ωB97M-V_eV": 0.75}, {"dissociative ionisation": "e⁻ + AgCl(C2H4) → Ag(C2H4) + Cl⁺ + 2 e⁻", "eV": {"ωB97M-V": 17.28, "PBE0-D3(BJ)": 17.15, "r²SCAN-D4": 17.37, "B2GP-PLYP-D3(BJ)": 17.05, "CCSD(T)": 17.11}, "agreement": "They agree on its sign, and span 0.32 eV (2% of ωB97M-V's).", "of_which_eV": {"zero-point": -0.07, "spin–orbit": -0.01}, "dissociation_energy_of_AgCl(C2H4)⁺_into_these_in_ωB97M-V_eV": 7.87}, {"dissociative attachment": "e⁻ + AgCl(C2H4) → Ag(C2H4)⁻ (as loosely held pieces) + Cl", "eV": {"ωB97M-V": 3.18, "PBE0-D3(BJ)": 3.02, "r²SCAN-D4": 3.18, "B2GP-PLYP-D3(BJ)": 3.0, "CCSD(T)": 2.89}, "agreement": "They agree on its sign, and span 0.29 eV (9% of ωB97M-V's).", "of_which_eV": {"zero-point": -0.1, "spin–orbit": -0.03}, "dissociation_energy_of_AgCl(C2H4)⁻_into_these_in_ωB97M-V_eV": 3.83}, {"dissociative attachment": "e⁻ + AgCl(C2H4) → Ag(C2H4) + Cl⁻", "eV": {"ωB97M-V": 0.71, "PBE0-D3(BJ)": 0.65, "r²SCAN-D4": 0.77, "B2GP-PLYP-D3(BJ)": 0.65, "CCSD(T)": 0.69}, "agreement": "They agree on its sign, and span 0.12 eV (17% of ωB97M-V's).", "of_which_eV": {"zero-point": -0.07, "spin–orbit": 0.01}, "dissociation_energy_of_AgCl(C2H4)⁻_into_these_in_ωB97M-V_eV": 1.36}, {"ion pair": "e⁻ + AgCl(C2H4) → Ag(C2H4)⁺ + Cl⁻ + e⁻", "eV": {"ωB97M-V": 6.57, "PBE0-D3(BJ)": 6.73, "r²SCAN-D4": 6.94, "B2GP-PLYP-D3(BJ)": 6.7, "CCSD(T)": 6.75}, "agreement": "They agree on its sign, and span 0.37 eV (6% of ωB97M-V's).", "of_which_eV": {"zero-point": -0.04, "spin–orbit": 0.01}}]}, {"parts": [{"species": "AgCl", "name": "silver monochloride", "spins": {"AgCl": "singlet", "AgCl⁺": "doublet", "AgCl⁻": "doublet"}, "in_ωB97M-V_eV": {"adiabatic ionisation energy": 9.85, "adiabatic electron affinity": 1.42}}, {"species": "C2H4", "name": "ethylene", "spins": {"C2H4": "singlet", "C2H4⁺": "doublet"}, "in_ωB97M-V_eV": {"adiabatic ionisation energy": 10.23}, "notes": ["No form of C2H4⁻ was found that holds its electron and lies less than 1 eV above C2H4, in ωB97X-D3(BJ) and without zero-point energy."]}], "thresholds": [{"bond dissociation energy at 0 K": "AgCl(C2H4) → AgCl + C2H4", "eV": {"ωB97M-V": 1.06, "PBE0-D3(BJ)": 1.17, "r²SCAN-D4": 1.34, "B2GP-PLYP-D3(BJ)": 1.2, "CCSD(T)": 1.17}, "agreement": "They agree on its sign, and span 0.28 eV (26% of ωB97M-V's).", "of_which_eV": {"zero-point": -0.07, "spin–orbit": 0.01}}, {"dissociative ionisation": "e⁻ + AgCl(C2H4) → AgCl⁺ + C2H4 + 2 e⁻", "eV": {"ωB97M-V": 10.91, "PBE0-D3(BJ)": 11.06, "r²SCAN-D4": 11.3, "B2GP-PLYP-D3(BJ)": 11.06, "CCSD(T)": 11.09}, "agreement": "They agree on its sign, and span 0.39 eV (4% of ωB97M-V's).", "of_which_eV": {"zero-point": -0.08, "spin–orbit": -0.04}, "dissociation_energy_of_AgCl(C2H4)⁺_into_these_in_ωB97M-V_eV": 1.5}, {"dissociative ionisation": "e⁻ + AgCl(C2H4) → AgCl + C2H4⁺ + 2 e⁻", "eV": {"ωB97M-V": 11.29, "PBE0-D3(BJ)": 11.38, "r²SCAN-D4": 11.51, "B2GP-PLYP-D3(BJ)": 11.47, "CCSD(T)": 11.64}, "agreement": "They agree on its sign, and span 0.35 eV (3% of ωB97M-V's).", "of_which_eV": {"zero-point": -0.14, "spin–orbit": 0.01}, "dissociation_energy_of_AgCl(C2H4)⁺_into_these_in_ωB97M-V_eV": 1.88}, {"dissociative attachment": "e⁻ + AgCl(C2H4) → AgCl⁻ + C2H4", "eV": {"ωB97M-V": -0.36, "PBE0-D3(BJ)": -0.38, "r²SCAN-D4": -0.33, "B2GP-PLYP-D3(BJ)": -0.33, "CCSD(T)": -0.38}, "agreement": "They agree on its sign, and span 0.05 eV (14% of ωB97M-V's).", "of_which_eV": {"zero-point": -0.08, "spin–orbit": 0.0}, "dissociation_energy_of_AgCl(C2H4)⁻_into_these_in_ωB97M-V_eV": 0.29}, {"ion pair": "e⁻ + AgCl(C2H4) → AgCl⁻ + C2H4⁺ + e⁻", "eV": {"ωB97M-V": 9.88, "PBE0-D3(BJ)": 9.83, "r²SCAN-D4": 9.84, "B2GP-PLYP-D3(BJ)": 9.95, "CCSD(T)": 10.09}, "agreement": "They agree on its sign, and span 0.26 eV (3% of ωB97M-V's).", "of_which_eV": {"zero-point": -0.14, "spin–orbit": 0.0}}]}], "notes": ["In ωB97M-V the lowest dissociative ionisation here is e⁻ + AgCl(C2H4) → Ag(C2H4)⁺ + Cl + 2 e⁻, at 10.16 eV. It's the lowest in the other methods too.", "In ωB97M-V the lowest dissociative attachment here is e⁻ + AgCl(C2H4) → AgCl⁻ + C2H4, at -0.36 eV. It's the lowest in the other methods too."]}, "structures": [{"species": "AgCl(C2H4)", "spin": "singlet", "in_ωB97X-D3(BJ)": {"parts": [{"part": "Ag", "count": 1, "Hirshfeld_charge_e": 0.34}, {"part": "Cl", "count": 1, "distances_Å": {"Ag–Cl": 2.283}, "Hirshfeld_charge_e": -0.45}, {"part": "C2H4", "count": 1, "distances_Å": {"Ag–C": [2.276, 2.277]}, "Hirshfeld_charge_e": 0.11}], "angles_degrees": {"C2H4–Ag–Cl": [180]}, "zero_point_energy_eV": 1.493, "harmonic_wavenumbers_cm⁻¹": "71 84 260 315 363 464 833 1024 1034 1077 1243 1352 1480 1643 3161 3172 3246 3267", "atoms_Å": "Ag 0.000 0.000 0.000; Cl -0.829 -1.459 1.548; C 0.461 1.900 -1.166; C 1.098 0.880 -1.789; H -0.523 2.227 -1.484; H 0.969 2.515 -0.430; H 2.136 0.649 -1.573; H 0.643 0.359 -2.625"}}, {"species": "AgCl(C2H4)⁺", "spin": "doublet", "⟨S²⟩_in_ωB97M-V": 0.75, "starts_relaxed": {"by the learned potential": 22, "by DFT": 6}, "in_ωB97X-D3(BJ)": {"parts": [{"part": "Ag", "count": 1, "Hirshfeld_charge_e": 0.52, "Hirshfeld_spin": 0.07}, {"part": "Cl", "count": 1, "distances_Å": {"Ag–Cl": 2.403}, "Hirshfeld_charge_e": 0.22, "Hirshfeld_spin": 0.93}, {"part": "C2H4", "count": 1, "distances_Å": {"Ag–C": [2.338, 2.341]}, "Hirshfeld_charge_e": 0.26, "Hirshfeld_spin": 0.0}], "angles_degrees": {"C2H4–Ag–Cl": [180]}, "zero_point_energy_eV": 1.478, "harmonic_wavenumbers_cm⁻¹": "50 53 196 250 271 430 838 1062 1076 1092 1247 1360 1480 1642 3148 3158 3237 3257", "atoms_Å": "Ag 0.000 0.000 0.000; Cl -0.783 -1.875 1.282; C 0.479 2.173 -0.728; C 1.012 1.324 -1.640; H -0.512 2.597 -0.866; H 1.076 2.566 0.091; H 2.051 1.013 -1.579; H 0.464 1.045 -2.536"}}, {"species": "AgCl(C2H4)⁻", "spin": "doublet", "⟨S²⟩_in_ωB97M-V": 0.76, "starts_relaxed": {"by the learned potential": 18, "by DFT": 6}, "in_ωB97X-D3(BJ)": {"parts": [{"part": "Ag", "count": 1, "Hirshfeld_charge_e": 0.11, "Hirshfeld_spin": 0.16}, {"part": "Cl", "count": 1, "distances_Å": {"Ag–Cl": 2.381}, "Hirshfeld_charge_e": -0.58, "Hirshfeld_spin": 0.01}, {"part": "C2H4", "count": 1, "distances_Å": {"Ag–C": [2.151, 2.853]}, "Hirshfeld_charge_e": -0.53, "Hirshfeld_spin": 0.83}], "angles_degrees": {"C2H4–Ag–Cl": [160]}, "zero_point_energy_eV": 1.379, "harmonic_wavenumbers_cm⁻¹": "70 97 161 272 346 430 558 639 890 937 1140 1232 1447 1496 3058 3115 3136 3216", "atoms_Å": "Ag 0.000 0.000 0.000; Cl -0.656 -1.811 1.400; C 0.648 1.560 -1.332; C 1.478 0.851 -2.287; H -0.255 2.005 -1.757; H 1.181 2.296 -0.725; H 2.498 0.579 -2.030; H 1.022 0.278 -3.089"}}], "run_times": ["ωB97X-D3(BJ) relaxations of a neutral species, with its vibrations, and its single points in four functionals and with spin–orbit coupling, and its ions at that structure, its Hartree–Fock orbitals and its dipole in small fields, in PySCF, 5 runs (1 to 8 atoms): 20 to 762 s each on 4 vCPUs (AMD EPYC).", "CCSD(T) in a quadruple-zeta basis, in PySCF, 6 runs (8 atoms): 156 to 1,778 s each on 16 vCPUs (AMD EPYC, Intel Xeon).", "search over the ions' shapes, conformers and spins, with the learned potential OrbMol-v2, 3 runs (6 to 8 atoms): 25 to 42 s each on 4 vCPUs (AMD EPYC).", "ωB97X-D3(BJ) relaxations of a cation, with its vibrations, and its single points in four functionals and with spin–orbit coupling, in PySCF, 5 runs (1 to 8 atoms): 14 to 574 s each on 4 vCPUs (AMD EPYC).", "ωB97X-D3(BJ) relaxations of an anion, with its vibrations, and its single points in four functionals and with spin–orbit coupling, in PySCF, 5 runs (1 to 8 atoms): 13 to 1,026 s each on 4 vCPUs (AMD EPYC).", "search over shapes, conformers and spins, with the learned potential OrbMol-v2 (7 atoms): 20 s on 4 vCPUs (AMD EPYC).", "CCSD(T) in a quadruple-zeta basis, in PySCF, 9 runs (2 to 7 atoms): 54 to 416 s each on 8 vCPUs (AMD EPYC, Intel Xeon).", "CCSD(T) in a quadruple-zeta basis, in PySCF, 5 runs (1 to 6 atoms): 6 to 25 s each on 4 vCPUs (AMD EPYC).", "ωB97X-D3(BJ) relaxations of an anion, in PySCF (6 atoms): 246 s on 4 vCPUs (Intel Xeon)."]}